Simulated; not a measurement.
{"material": "amorphous SiO₂/largely crystalline HfO₂ with an oxide layer of Yb", "family": "dipole layers between amorphous silica and largely crystalline hafnia", "design": {"dopant": "Yb", "codopant": null, "share": 50}, "added_cations_1e14_per_cm2": {"Yb": 7.26}, "method": "Learned potentials made this structure. NEP89 quenched the two films, and PET-MAD relaxed them, and then, with every mass set to 25 u, melted the middle of the stack at 5000 K, held it at 3200 K for 4.5 ps, cooled it to 1400 K in 9 ps and then to 100 K, and relaxed it. r²SCAN in VASP at 420 eV (PAW, Γ point, dipole correction) then relaxed it for up to 12 steps, towards 0.12 eV/Å. Atoms tagged 0 stayed where the potentials put them, and those tagged 2 moved as one body. A threshold shift is the vacuum step of a blank, which is the same stack with a layer of HfO₂, less this stack's. The learned potential is poor for open 4f shells, so it melted Lu in place of Yb, and only the DFT relaxation tells the two apart. There Yb is trivalent, with its 4f electrons held in the core, so their levels are left out of the gap. Our DFT code has no PAW file of Eu, Gd or Yb with 4f in the core, so VASP calculated these cells. The undoped ones are our DFT code's.", "check_against_measurements": "This method missed its check: for six elements, differences between mean shifts were 0.32 V off, where 0.25 was allowed and predicting no change gives 0.44. That supports a large change's direction, and not its size. The other quantities are unchecked. No measured shift was compared for Yb.", "limits": "There is no silicon channel, gate metal or fixed charge, and the layer was put at the interface by hand. The potentials have no explicit long-range electrostatics. PET-MAD's energies favour large dipoles more than r²SCAN's do, so it probably exaggerates differences between layers. The slab's free faces can set its gap. The melt's height is fixed by an assumed volume for each oxide, which the added thickness mostly repeats.", "note": "This is one small glass. Its step scatters from glass to glass by 0.6 to 1.2 V, depending on the layer, so only the mean of many is a prediction. A state's shares are of its weight inside VASP's PAW spheres, and another division would give other shares.", "zero_of_the_shifts": "The blank only adds HfO₂ to HfO₂, which should shift nothing, yet its vacuum step lies 0.26 ± 0.05 V from that of the stack with no layer, for an unknown cause. So the zero of these shifts is unsure by about that much, and those from the blank were mostly more negative than the measured ones.", "threshold_shift_of_all_cells_V": {"mean": -0.272, "standard_error": 0.088, "cells": 127, "mean_from_the_stack_with_no_layer": -0.004}, "r2SCAN": {"vacuum_step_hafnia_less_silica_eV": -0.496, "slab_gap_eV": 4.063, "highest_filled_state_shares": {"Si": 0.0, "O": 0.85, "Hf": 0.04, "Yb": 0.11}, "lowest_empty_state_shares": {"Si": 0.08, "O": 0.34, "Hf": 0.22, "Yb": 0.36}, "threshold_shift_V": -1.345, "largest_force_left_eV_per_angstrom": 0.859, "dopants": {"Yb": {"effective_coordination_number": 5.42, "oxygen_bond_angstrom": 2.23, "share_of_its_oxygens_on_Si": 0.4, "share_of_its_oxygens_on_Hf": 0.57}}, "Si_O_Si_bridges": 43, "oxygens_on_one_Si": 10, "O_O_bonds": 0}, "structure_from_the_learned_potentials": {"cell_angstrom": [10.5, 10.5, 29.0], "elements": "Si O O O O Si Si O O O Si O Si O O Si Si O Si Si O O O O O O O Si O O Si O O O O O O O Si O Si Si O O Si O Si O O O O Si O O O O Si O O O Si O O Si O O Si O O Si Si Si O O O O Hf O O Hf Hf O O O O O Hf O O O O O Hf O O O Hf O O O O O O Hf O O Hf Hf Hf O O O O O Hf O O Hf Hf Hf O O Hf O O Hf O O O O Hf Hf O O Hf O Hf O Hf Hf O Hf Hf O Yb Yb Yb O Yb Yb O O O O O Yb Yb O O O O O O Yb", "tags": "11111010010010001101010101001101001111001001101010010010000111100101101111211121121112111212112221221111212212122111111222222121212211222212222211111111111111111111", "positions_angstrom": [[4.143, 2.87, 14.256], [7.168, 9.522, 12.305], [0.913, 0.384, 14.268], [9.737, 9.152, 12.581], [7.084, 3.65, 13.252], [1.683, 9.349, 6.04], [9.134, 6.853, 9.759], [3.358, 4.165, 8.636], [4.925, 0.256, 5.798], [8.135, 8.044, 10.331], [9.61, 0.079, 6.225], [5.833, 0.377, 8.265], [2.046, 1.169, 10.938], [0.012, 7.313, 8.917], [5.95, 8.423, 5.469], [5.747, 9.278, 8.535], [8.082, 1.956, 10.158], [0.412, 3.037, 16.228], [7.364, 8.308, 6.313], [6.04, 3.417, 11.972], [2.105, 6.207, 7.884], [9.051, 1.11, 12.94], [8.967, 1.576, 6.047], [7.086, 4.399, 15.896], [4.511, 8.769, 7.589], [5.679, 9.07, 10.104], [7.072, 8.589, 7.896], [4.584, 9.181, 5.995], [5.757, 4.807, 11.196], [3.182, 1.602, 14.434], [1.116, 0.447, 8.346], [7.634, 10.072, 16.656], [8.209, 4.13, 6.737], [3.106, 8.949, 5.317], [5.875, 7.302, 11.81], [1.152, 7.09, 12.517], [6.628, 2.373, 10.862], [2.869, 9.279, 14.039], [8.014, 2.541, 6.969], [8.266, 6.064, 8.637], [8.69, 10.241, 12.094], [0.682, 6.831, 7.512], [0.907, 7.991, 6.434], [8.47, 0.406, 10.57], [6.8, 8.467, 11.108], [1.533, 2.036, 8.33], [7.066, 3.199, 14.834], [8.243, 2.182, 8.541], [1.811, 5.387, 10.552], [2.145, 10.183, 7.352], [6.48, 2.259, 6.561], [2.45, 0.329, 13.754], [10.131, 0.107, 7.782], [10.202, 5.732, 6.856], [3.708, 6.178, 12.357], [7.892, 6.78, 6.144], [8.597, 5.654, 7.087], [3.987, 2.076, 7.371], [8.492, 9.428, 5.905], [9.394, 5.94, 11.018], [2.121, 5.889, 12.105], [4.055, 6.324, 9.792], [9.118, 2.904, 10.98], [5.31, 1.259, 7.002], [0.48, 10.253, 5.346], [3.216, 1.986, 10.107], [3.064, 2.584, 8.569], [1.335, 0.091, 9.916], [2.766, 0.406, 12.149], [2.675, 5.5, 9.204], [4.855, 6.144, 11.196], [9.922, 2.383, 12.313], [5.476, 10.377, 18.077], [1.812, 7.674, 17.675], [2.104, 9.001, 21.869], [6.954, 7.401, 15.051], [6.161, 0.832, 16.365], [1.573, 4.704, 13.05], [9.103, 9.001, 21.867], [0.421, 9.146, 18.152], [2.0, 6.502, 19.358], [3.855, 8.675, 23.682], [3.797, 7.579, 19.372], [3.559, 4.125, 15.071], [7.35, 5.078, 19.971], [2.1, 1.028, 21.667], [7.362, 3.957, 18.262], [0.277, 5.117, 19.76], [0.398, 10.322, 19.999], [5.604, 3.749, 21.867], [9.829, 0.494, 17.836], [9.104, 3.753, 21.871], [5.511, 6.53, 19.577], [2.32, 2.468, 18.051], [3.853, 0.982, 23.622], [0.352, 6.234, 23.632], [3.855, 10.114, 22.151], [2.169, 10.228, 17.948], [7.354, 6.233, 23.627], [2.105, 3.753, 21.866], [0.328, 7.658, 19.695], [7.442, 10.399, 19.936], [3.879, 10.428, 20.092], [5.57, 1.236, 19.623], [0.356, 3.423, 23.681], [5.02, 10.113, 15.437], [5.603, 7.529, 23.257], [0.353, 10.116, 22.152], [3.86, 3.751, 18.433], [7.352, 3.423, 23.683], [7.304, 2.389, 19.663], [0.353, 8.677, 23.68], [9.101, 1.029, 21.671], [10.31, 8.997, 15.973], [0.597, 3.602, 18.251], [3.791, 5.1, 19.99], [4.623, 3.029, 12.694], [9.205, 1.39, 19.55], [9.038, 6.599, 19.539], [9.103, 7.529, 23.258], [9.105, 6.28, 21.673], [3.855, 6.233, 23.629], [5.603, 2.277, 23.257], [5.601, 1.028, 21.671], [0.353, 0.983, 23.624], [2.209, 1.014, 19.542], [7.352, 8.674, 23.682], [7.895, 1.939, 15.434], [5.601, 6.276, 21.674], [5.838, 7.681, 17.776], [9.104, 2.278, 23.257], [2.103, 7.53, 23.261], [7.249, 7.628, 19.897], [8.582, 5.693, 17.748], [0.354, 4.868, 22.158], [5.605, 8.999, 21.865], [3.854, 4.867, 22.156], [7.354, 0.982, 23.628], [7.174, 9.103, 18.401], [7.354, 4.865, 22.156], [2.102, 6.28, 21.676], [2.104, 2.278, 23.253], [7.355, 10.116, 22.154], [3.853, 3.424, 23.681], [8.873, 7.285, 16.082], [5.017, 8.49, 14.206], [9.897, 1.047, 15.778], [0.889, 2.033, 11.687], [0.708, 8.615, 14.028], [5.7, 6.161, 16.165], [0.492, 2.349, 19.818], [9.927, 3.464, 13.491], [2.176, 4.989, 17.836], [8.981, 8.198, 18.101], [4.103, 7.388, 15.674], [3.731, 8.734, 17.47], [1.41, 4.534, 15.185], [3.972, 2.444, 19.902], [10.345, 6.259, 14.888], [9.131, 3.029, 18.181], [5.573, 2.434, 14.968], [5.483, 5.093, 18.058], [5.601, 2.502, 17.762], [9.969, 5.51, 12.904]]}, "structure_after_r2SCAN": {"cell_angstrom": [10.5, 10.5, 29.0], "elements": "Si O O O O Si Si O O O Si O Si O O Si Si O Si Si O O O O O O O Si O O Si O O O O O O O Si O Si Si O O Si O Si O O O O Si O O O O Si O O O Si O O Si O O Si O O Si Si Si O O O O Hf O O Hf Hf O O O O O Hf O O O O O Hf O O O Hf O O O O O O Hf O O Hf Hf Hf O O O O O Hf O O Hf Hf Hf O O Hf O O Hf O O O O Hf Hf O O Hf O Hf O Hf Hf O Hf Hf O Yb Yb Yb O Yb Yb O O O O O Yb Yb O O O O O O Yb", "tags": "11111010010010001101010101001101001111001001101010010010000111100101101111211121121112111212112221221111212212122111111222222121212211222212222211111111111111111111", "positions_angstrom": [[4.329, 2.66, 14.2], [7.23, 9.412, 12.228], [0.981, 0.352, 14.137], [9.839, 9.003, 12.233], [7.164, 3.429, 13.002], [1.683, 9.349, 6.04], [9.185, 6.78, 9.784], [3.358, 4.165, 8.636], [4.925, 0.256, 5.798], [8.171, 7.973, 10.283], [9.61, 0.079, 6.225], [5.833, 0.377, 8.265], [2.132, 1.104, 10.905], [0.012, 7.313, 8.917], [5.95, 8.423, 5.469], [5.747, 9.278, 8.535], [8.06, 1.847, 10.102], [0.852, 3.585, 15.863], [7.364, 8.308, 6.313], [6.027, 3.278, 11.818], [2.105, 6.207, 7.884], [9.113, 0.891, 12.742], [8.967, 1.576, 6.047], [7.281, 4.016, 15.584], [4.511, 8.769, 7.589], [5.693, 9.024, 10.095], [7.072, 8.589, 7.896], [4.584, 9.181, 5.995], [5.782, 4.671, 11.02], [3.307, 1.45, 14.423], [1.116, 0.447, 8.346], [7.705, 9.343, 16.116], [8.209, 4.13, 6.737], [3.106, 8.949, 5.317], [5.935, 7.182, 11.686], [1.342, 7.0, 12.387], [6.573, 2.212, 10.721], [2.868, 9.14, 13.949], [8.014, 2.541, 6.969], [8.266, 6.064, 8.637], [8.74, 10.069, 11.876], [0.682, 6.831, 7.512], [0.907, 7.991, 6.434], [8.434, 0.276, 10.395], [6.835, 8.376, 11.038], [1.533, 2.036, 8.33], [7.238, 2.816, 14.523], [8.243, 2.182, 8.541], [1.931, 5.198, 10.609], [2.145, 10.183, 7.352], [6.48, 2.259, 6.561], [2.538, 0.213, 13.704], [10.131, 0.107, 7.782], [10.202, 5.732, 6.856], [3.88, 6.072, 12.324], [7.892, 6.78, 6.144], [8.597, 5.654, 7.087], [3.987, 2.076, 7.371], [8.492, 9.428, 5.905], [9.495, 5.865, 11.032], [2.28, 5.755, 12.138], [4.058, 6.329, 9.744], [9.12, 2.769, 10.929], [5.31, 1.259, 7.002], [0.48, 10.253, 5.346], [3.272, 1.947, 10.073], [3.064, 2.584, 8.569], [1.393, 0.039, 9.89], [2.876, 0.348, 12.102], [2.675, 5.5, 9.204], [4.934, 6.031, 11.07], [9.964, 2.173, 12.198], [5.704, 9.992, 17.63], [1.972, 7.221, 17.022], [2.335, 8.668, 21.338], [6.748, 6.967, 14.547], [6.4, 0.302, 15.894], [1.838, 4.689, 13.267], [9.333, 8.668, 21.337], [0.585, 8.863, 17.555], [2.248, 6.248, 18.948], [4.085, 8.342, 23.151], [3.996, 7.262, 18.869], [4.092, 3.914, 15.2], [7.619, 4.729, 19.475], [2.33, 0.695, 21.137], [7.675, 3.658, 17.735], [0.522, 4.85, 19.336], [0.568, 10.035, 19.451], [5.834, 3.416, 21.337], [10.123, 0.292, 17.199], [9.335, 3.42, 21.34], [5.7, 6.112, 19.082], [2.489, 2.16, 17.545], [4.084, 0.649, 23.091], [0.583, 5.901, 23.102], [4.086, 9.781, 21.62], [2.388, 9.83, 17.481], [7.584, 5.9, 23.096], [2.335, 3.42, 21.336], [0.59, 7.368, 19.145], [7.633, 10.074, 19.45], [4.096, 10.109, 19.572], [5.812, 0.912, 19.106], [0.587, 3.09, 23.15], [5.138, 9.578, 15.116], [5.834, 7.196, 22.727], [0.583, 9.783, 21.622], [4.124, 3.347, 17.884], [7.583, 3.09, 23.152], [7.618, 2.037, 19.021], [0.583, 8.344, 23.15], [9.332, 0.696, 21.14], [10.416, 8.583, 15.64], [0.883, 3.438, 17.882], [4.091, 4.745, 19.508], [4.622, 2.994, 12.615], [9.509, 1.048, 18.972], [9.259, 6.33, 19.071], [9.333, 7.196, 22.728], [9.335, 5.947, 21.143], [4.085, 5.9, 23.099], [5.833, 1.944, 22.726], [5.832, 0.695, 21.141], [0.584, 0.65, 23.093], [2.421, 0.68, 19.026], [7.582, 8.341, 23.151], [8.103, 1.587, 15.13], [5.832, 5.943, 21.143], [5.994, 7.235, 17.264], [9.334, 1.945, 22.726], [2.333, 7.197, 22.731], [7.402, 7.248, 19.452], [8.793, 5.452, 17.305], [0.584, 4.535, 21.628], [5.835, 8.666, 21.335], [4.085, 4.534, 21.626], [7.585, 0.649, 23.098], [7.275, 8.683, 18.047], [7.585, 4.532, 21.625], [2.333, 5.947, 21.146], [2.334, 1.945, 22.723], [7.585, 9.783, 21.624], [4.084, 3.091, 23.151], [8.74, 7.222, 15.681], [4.927, 7.968, 13.818], [10.247, 1.691, 15.422], [0.954, 1.983, 11.593], [0.727, 8.513, 13.729], [5.675, 5.61, 15.693], [0.703, 2.057, 19.344], [9.956, 3.118, 13.497], [2.535, 4.756, 17.516], [9.135, 7.964, 17.769], [3.921, 6.79, 15.244], [3.912, 8.404, 16.977], [1.987, 5.409, 15.444], [4.184, 2.095, 19.378], [10.375, 6.32, 14.582], [9.492, 2.732, 17.498], [5.791, 1.963, 14.574], [5.762, 4.657, 17.629], [5.769, 2.056, 17.261], [10.16, 5.158, 12.868]]}, "run_times": ["melt and quench of 2 cells with the learned potential PET-MAD, 64 runs (164 atoms): 2,050 to 5,884 s each on 4 vCPUs (AMD EPYC, Intel Xeon).", "r²SCAN relaxation in VASP, 128 runs (164 atoms): 921 to 14,231 s each on 16 vCPUs (AMD EPYC, Intel Xeon).", "HSE06 single point in VASP, 4 runs (164 atoms): 1,206 to 1,840 s each on 16 vCPUs (AMD EPYC)."]}